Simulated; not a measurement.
{"formula": "HfZr2N4", "space_group": "Cmcm", "property": "orbital make-up of the electronic states", "method": {"name": "r²SCAN, with Löwdin's projections of the states", "program": "our DFT code", "known_error": "In our tests on 61 crystals, our DFT code and VASP agreed within 0.05 eV on a centre and 1 point on a share nine times in ten, but another choice of orbitals often changes a share by 10 to 60% of itself, and typically moves a centre by 0.1 eV, or by 0.3 for an early metal's d and 0.7 for a metal's p."}, "notes": ["Our DFT code projects the states on free atoms' orbitals, made orthogonal by Löwdin's method, and our own script averages over energy, so counts and shares are approximate.", "A shell's centre is the mean energy of the middle 80% of its filled states, over all its element's atoms, and its marks are the means around their 10% and 90% points. Its count includes its share of the bonds, so a formally empty shell has one too.", "What a shell has below the lowest energy that is counted, as in the 2s bands of N, O and F, is left out, so its count can be short.", "Energies are from the valence-band top, and states are counted down to −12 eV. A shell may have gaps between its marks, so its centre is a mean and needn't be a level. Weight in a distant band can pull a mark far out, and the centre too.", "The shares of the highest filled and the lowest empty state are means over any states that are degenerate with them. Those within 0.3 eV can differ, since a flatter band nearby can outweigh that state.", "The rest of the states lies in shells that aren't named, such as most elements' outer s, or in no orbital, as between the atoms. Most metals' empty p shells aren't projected on, so their neighbours' counts and shares take in part of that weight.", "These states are calculated without spin–orbit coupling, which would split Hf 5d."], "caution": "The crystal's structure or ground state is in some doubt; see the notes after the results.", "values": {"filled_shells": {"Hf 5d": {"electrons_per_atom": 2.0, "centre_eV": -3.32, "lower_mark_eV": -4.9, "upper_mark_eV": -1.7}, "Zr 4d": {"electrons_per_atom": 2.0, "centre_eV": -3.41, "lower_mark_eV": -5.0, "upper_mark_eV": -1.5}, "N 2p": {"electrons_per_atom": 4.2, "centre_eV": -2.8, "lower_mark_eV": -4.7, "upper_mark_eV": -1.0}}, "shares_within_0.3_eV_of_the_valence_band_top_percent": {"N 2p": 90, "Zr 4d": 5, "Hf 5d": 2, "the rest": 3}, "shares_within_0.3_eV_of_the_conduction_band_bottom_percent": {"Zr 4d": 50, "N 2p": 33, "Hf 5d": 14, "the rest": 3}, "shares_of_the_highest_filled_state_percent": {"N 2p": 95, "Hf 5d": 2, "Zr 4d": 1, "the rest": 3}, "shares_of_the_lowest_empty_state_percent": {"Zr 4d": 56, "N 2p": 24, "Hf 5d": 17, "the rest": 4}}, "structure": {"cell": {"a": 3.112, "b": 10.432, "c": 10.482}, "sites": [["Hf", "4c", 0, 0.1163, 0.25], ["Zr", "8f", 0, 0.3686, 0.0742], ["N", "4a", 0, 0, 0], ["N", "4c", 0, 0.4769, 0.25], ["N", "8f", 0, 0.271, 0.6224]], "relaxed_in": "r²SCAN", "starting_structure": "a calculated one from the Alexandria database"}, "ground_state": {"method": "r²SCAN", "program": "our DFT code", "energy_above_hull_meV_per_atom": 59, "magnetic_order": "none"}, "notes_on_the_results": {"notes": ["The remaining notes are on the crystal's structure and ground state.", "In r²SCAN, a gap as narrow as this crystal's is often half the real one, or less."]}, "run_times": {"this_property": ["Our DFT code, r²SCAN single point with density of states (14 atoms, 300 k-points, 2,166-point k-mesh for the density of states): 34 s on 16 vCPUs (AMD EPYC)."]}}